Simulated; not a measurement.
{"formula": "CuNb2Se4", "space_group": "P3m1", "property": "plasma frequency and Fermi velocity", "method": {"name": "r²SCAN+rVV10", "program": "The DFT code and BoltzTraP2 26.3.1", "known_error": "In our tests on 28 metals, its plasma frequencies missed the measured ones by 13% in the median and were mostly too high, most of all in the magnets Fe and FeSn, at 1.7 and 2.6 times the measured."}, "notes": ["BoltzTraP2 interpolated the bands from 423 irreducible k-points. The sums over the Fermi surface are at 300 K, without spin–orbit coupling. The plasma frequency is Drude's, unscreened. All electrons are taken to have one mean free path λ, which isn't calculated. Correlations that make electrons heavier are left out."], "structure": {"cell": {"a": 3.511, "c": 13.301}, "sites": [["Cu", "1a", 0, 0, 0], ["Nb", "1a", 0, 0, 0.2233], ["Nb", "1b", "1/3", "2/3", 0.7034], ["Se", "1a", 0, 0, 0.5821], ["Se", "1a", 0, 0, 0.8271], ["Se", "1b", "1/3", "2/3", 0.097], ["Se", "1b", "1/3", "2/3", 0.3457]], "relaxed_in": "r²SCAN+rVV10", "starting_structure": "a calculated one from the Materials Project"}, "values": {"plasma_frequency_eV": 2.26, "rms_fermi_velocity_1e5_m_per_s": 3.05, "resistivity_times_mean_free_path_1e-16_ohm_m2": 30.4, "lowest_plasma_frequency_eV": 0.55, "highest_plasma_frequency_eV": 2.74, "resistivity_times_mean_free_path_along_best_axis_1e-16_ohm_m2": 20.8, "resistivity_times_mean_free_path_along_worst_axis_1e-16_ohm_m2": 457}, "ground_state": {"method": "r²SCAN+rVV10", "program": "dft", "energy_above_hull_meV_per_atom": 34, "magnetic_order": "none"}, "notes_on_the_results": {"notes": ["The plasma frequency is 2.74 eV in the ab plane and 0.55 along c, with a root mean square of 2.26. On their own k-mesh, these sums have 0.43 states per eV and atom at the Fermi level.", "The resistivity times λ is 20.8 × 10⁻¹⁶ Ω m² in the ab plane and 457 along c, with a harmonic mean of 30.4.", "The remaining notes are on the crystal's structure and ground state.", "The crystal lies 34 meV per atom above another structure of this formula, one from our own calculations in space group Pmm2."]}, "run_times": {"this_property": ["r²SCAN+rVV10 single point with band energies (7 atoms, 363 k-points, bands at 77 k-points): 19 s on 4 vCPUs (AMD EPYC).", "r²SCAN+rVV10 single point with band energies, 4 runs (7 atoms, 363 k-points): from 10 s (bands at 180 k-points) to 19 s (bands at 320 k-points) on 16 vCPUs (AMD EPYC), summing to 66 s.", "BoltzTraP2, band interpolation and Boltzmann transport, 3 runs (7 atoms, 2 bands): from 3 s (77 irreducible k-points) to 3 s (423 irreducible k-points) on 4 vCPUs (AMD EPYC), summing to 9 s.", "Together these used 19 vCPU-minutes."]}}